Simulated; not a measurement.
{"formula": "Rb2NaPuO4", "space_group": "P2/m", "property": "magnetic ordering temperature, exchange couplings and magnons", "method": {"name": "r²SCAN+U (U = 1 eV on Pu) fit to collinear orders' energies, with a classical Monte Carlo", "program": "The DFT code and UppASD 6.0.2", "known_error": "Our tests had too few crystals with such spins to give its error."}, "notes": ["The couplings are from the energies of collinear orders, with the relaxed crystal held. 16 runs were made, in cells of up to 32 atoms. The k-meshes have 18 to 48 points.", "The Curie–Weiss temperature is much rougher than an ordering temperature, and can have the wrong sign where couplings compete.", "With the same couplings, quantum spins S would have mean-field and Curie–Weiss temperatures (S + 1)/S times as large as these classical ones.", "With a U the couplings and magnons may still be too strong. Classical spins order too low, which can hide that in the temperature.", "The remaining notes are on the crystal's structure and ground state.", "r²SCAN+U can choose the wrong magnetic order, or give one to a crystal that really has none."], "caution": "Some of these results are doubtful; see the notes after them.", "values": {"neel_temperature_K": null}, "structure": {"cell": {"a": 5.983, "b": 3.56, "c": 6.72, "beta": 107.44}, "sites": [["Rb", "1a", 0, 0, 0], ["Rb", "1e", 0.5, 0.5, 0], ["Na", "1f", 0, 0.5, 0.5], ["Pu", "1g", 0.5, 0, 0.5], ["O", "2m", 0.2865, 0, 0.6742], ["O", "2n", 0.2922, 0.5, 0.3165]], "relaxed_in": "r²SCAN+U (U = 1 eV on Pu)", "starting_structure": "a calculated one from the Alexandria database"}, "ground_state": {"method": "r²SCAN+U", "program": "dft", "energy_above_hull_meV_per_atom": 1, "magnetic_order": "antiferromagnetic"}, "notes_on_the_results": {"notes": ["Because of the f moments of Pu, none of the figures below is given as a value.", "They are fitted to E = −Σ J e·e over pairs of unit vectors, so a positive J favours parallel spins. There are 5 couplings, out to 7.1 Å, which take in those of longer bonds. Of the couplings, 1 is too small to tell from none, and taken as none. The fit misses the energies by 0.06 meV per spin, where those energies span 8.0 meV per spin. The spins are Pu 3.0 μB, by the orders' net moments. Spin–orbit coupling is left out, and the functional describes the f moments of Pu badly, so what follows may be far from the truth.", "The chief couplings in meV, each with the first atom's number of such neighbours and how their spins lie: Pu–Pu −3.84 (2 at 3.56 Å, opposed), +0.13 (2 at 5.98 Å, parallel), +0.03 (4 at 6.96 Å, opposed), +0.28 (2 at 7.12 Å, parallel).", "All of one atom's couplings add up to: Pu +8.40 meV. In such a sum each counts as positive where it favours this order. In the model, parallel spins lie 7.6 meV per spin above this order, with the structure held.", "In the model this order is stable against every small turn, so no spiral, canting or other order lies lower.", "In a classical Monte Carlo (UppASD) it orders at 4.7 K, against 32 K in mean field. In one direction its order has next to no stiffness, since its layers or chains are hardly coupled or since couplings cancel, and a lone layer or chain of such spins never quite orders. So the Monte Carlo's figure is only an estimate: the temperature at which the order spreads across the finite sample that was simulated, or across one of its layers. Whether and where the real crystal orders would depend on its anisotropy and on quantum fluctuations, which are left out. The Curie–Weiss temperature is −26 K for these classical spins.", "Magnons, by UppASD's linear spin-wave theory without anisotropy: their band is 6.2 meV wide, and long waves travel at 3.1 km/s in the fastest direction. The long waves' speed in the slowest direction couldn't be settled.", "The remaining notes are on the crystal's structure and ground state.", "The ground state's moments on plutonium are the spins alone, without the orbital moments that spin–orbit coupling brings. The real moments on plutonium, and their order, may be quite different, or they may vanish."]}, "run_times": {"this_property": ["r²SCAN+U single point, 12 runs (16 atoms, spin-polarised): from 35 s (36 k-points) to 1.8 min (48 k-points) on 4 vCPUs (Intel Xeon), summing to 12 min.", "r²SCAN+U single point, 4 runs (32 atoms, spin-polarised): from 16 s (18 k-points) to 67 s (24 k-points) on 16 vCPUs, summing to 2.9 min.", "UppASD, classical Heisenberg Monte Carlo temperature scan with the model's ground state and spin waves (2 spins and 10 couplings per cell, supercells of some thousands of spins): 28 s on 16 vCPUs (Intel Xeon).", "Together these used 1.7 vCPU-hours."]}}